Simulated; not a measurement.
{"formula": "Gd2GaSbO7", "space_group": "Imma", "property": "relaxed structure and formation energy", "method": {"name": "r²SCAN", "program": "dft", "known_error": "On oxides and halides in our tests, it missed measured formation enthalpies by 0.07 eV per atom and volumes by 1% on average. Its competing phases and elements may have used any of our builds. Put on one zero, their energies agreed within 0.13 meV per atom in nine of ten, but about one magnetic run in fifty ended in another state."}, "notes": ["A learned potential took the relaxation's first steps, and DFT finished it. No distortion of lower symmetry was looked for, except any that an order of spins or orbitals brings, so the crystal may be unstable against one.", "The values with spin–orbit coupling rest on a further run, with no atom moved and the spins started along c. All the others leave it out.", "The hull is built from a list of measured and predicted phases of these elements, in the same method. Most of those were relaxed by a learned potential and then loosely by DFT, which in a few left the potential's cell as it was.", "A label such as Gd1 counts that element's sites, in the structure's order.", "Our list of phases has no other structure of this formula, so none was compared.", "The relaxed crystal is itself among the listed phases, one from the Materials Project.", "The gap in r²SCAN is typically 20 to 30% too narrow, by our tests.", "r²SCAN can choose the wrong magnetic order, or give one to a crystal that really has none."], "structure": {"cell": {"a": 7.212, "b": 7.331, "c": 10.262}, "sites": [["Gd", "4a", 0, 0, 0], ["Gd", "4c", 0.25, 0.25, 0.25], ["Ga", "4d", 0.25, 0.25, 0.75], ["Sb", "4b", 0, 0, 0.5], ["O", "4e", 0, 0.25, 0.1261], ["O", "4e", 0, 0.25, 0.4213], ["O", "4e", 0, 0.25, 0.8313], ["O", "16j", 0.2026, 0.0408, 0.6254]], "relaxed_in": "r²SCAN", "before_relaxation": {"source": "a calculated one from the Materials Project", "space_group": "Imma", "cell": {"a": 7.276, "b": 7.396, "c": 10.371}, "sites": [["Gd", "4a", 0, 0, 0], ["Gd", "4c", 0.25, 0.25, 0.25], ["Ga", "4d", 0.25, 0.25, 0.75], ["Sb", "4b", 0, 0, 0.5], ["O", "4e", 0, 0.25, 0.1264], ["O", "4e", 0, 0.25, 0.4184], ["O", "4e", 0, 0.25, 0.8321], ["O", "16j", 0.2046, 0.0408, 0.6247]]}}, "values": {"formation_energy_eV_per_atom": -2.76, "energy_above_hull_meV_per_atom": 1, "cohesive_energy_eV_per_atom": 5.79, "band_gap_eV": 3.22, "gap_is_direct": false, "least_direct_gap_eV": 3.29, "density_g_per_cm3": 7.57, "volume_Å3_per_atom": 12.33, "magnetic_order": "antiferromagnetic", "kind_of_order_is_decided_in_this_method": true, "net_moment_μB_per_formula_unit": 0.0, "formation_energy_with_spin_orbit_eV_per_atom": -2.756, "band_gap_with_spin_orbit_eV": 3.21, "dimensions_of_bonding": 3, "is_polar": false, "nearest_neighbours_Å": {"Sb–O": 1.97, "Ga–O": 1.99, "Gd–O": 2.21}, "neighbours": {"Gd1 and Gd2": "8 O (2 at 2.21 to 2.24 and 6 at 2.51 to 2.52 Å, the nearest two 180° apart)", "Ga": "6 O (2 at 1.99 and 4 at 2.03 Å) [GaO₆ octahedron, angles 82 to 98°]", "Sb": "6 O (4 at 1.97 and 2 at 2.00 Å) [SbO₆ octahedron, angles 83 to 97°]", "O1": "4 Gd (2 at 2.21 and 2 at 2.24 Å)", "O2": "2 Sb at 2.00 Å (132° apart) and 2 Gd at 2.52 Å", "O3": "2 Ga at 1.99 Å (130° apart) and 2 Gd at 2.52 Å", "O4": "1 Sb at 1.97 Å, 1 Ga at 2.03 Å (Sb–O–Ga 131°) and 2 Gd at 2.51 and 2.52 Å"}, "shortest_distances_of_other_pairs_Å": {"Gd–Gd": 3.61, "Gd–Sb": 3.61, "Ga–Ga": 3.61, "Gd–Ga": 3.63, "Ga–Sb": 3.63, "Sb–Sb": 3.67}, "lowest_mixture_of_other_formulas": [{"formula": "GdSbO4", "space_group": "P2_1/c", "share_of_atoms": 0.436, "formation_energy_eV_per_atom": -2.573, "structure_is_by_analogy": true}, {"formula": "Gd3Ga5O12", "space_group": "Ia-3d", "share_of_atoms": 0.364, "formation_energy_eV_per_atom": -2.769, "structure_is_from": "the Materials Project"}, {"formula": "Gd3SbO7", "space_group": "Cmcm", "share_of_atoms": 0.2, "formation_energy_eV_per_atom": -3.157, "structure_is_from": "the Materials Project"}], "energy_above_that_mixture_meV_per_atom": 1}, "notes_on_the_results": {"notes": ["Through its 8 O, Gd1 shares edges with 6 Gd, 4 Ga and 2 Sb. Through its 8 O, Gd2 shares edges with 6 Gd, 2 Ga and 4 Sb. Through its 6 O, Ga shares edges with 6 Gd, and corners with 2 Ga (Ga–O–Ga 130°) and 4 Sb. Through its 6 O, Sb shares edges with 6 Gd, and corners with 4 Ga and 2 Sb (Sb–O–Sb 132°).", "The formation energy is relative to ferromagnetic hcp Gd, α-Ga, rhombohedral Sb and O₂ molecules.", "The band gap is indirect, from a point near k = (0.63, 0, 0) to Γ. The least direct gap lies at Γ. Here k is in the reciprocal axes of the conventional cell."]}, "run_times": {"relaxation_and_ground_state": ["The learned potential PET-OMat, first guess at the structure, which DFT may not use (22 atoms): 10 s on 4 vCPUs (Intel Xeon).", "r²SCAN single point, 16 runs (spin-polarised): from 11 s (22 atoms, 3×3×3 k-mesh, light settings) to 89 s (44 atoms, 16 k-points, light settings) on 4 vCPUs, summing to 8.8 min.", "r²SCAN relaxation (22 atoms, 45 k-points, spin-polarised, 5 steps): 32 s on 4 vCPUs (AMD EPYC 9R45).", "r²SCAN single point with band energies, 2 runs (22 atoms, 5×5×5 k-mesh, spin-polarised): 18 s (bands at 37 k-points) and 29 s (bands at 132 k-points) on 16 vCPUs (AMD EPYC).", "r²SCAN single point with band energies (22 atoms, 5×5×5 k-mesh, bands at 30 k-points, spin-polarised): 4 s on one H100 GPU.", "r²SCAN single point with band energies (22 atoms, 5×5×5 k-mesh, bands at 30 k-points, spin-polarised): 2.6 min on 4 vCPUs (Intel Xeon Platinum 8488C).", "r²SCAN single point with band energies (22 atoms, 3×3×3 k-mesh, bands at 18 k-points, spin-polarised): 23 s on 16 vCPUs (Intel Xeon).", "r²SCAN+SOC single point with band energies (22 atoms, 3×3×3 k-mesh, bands at 18 k-points): 17 min on 4 vCPUs (Intel Xeon 6975P-C).", "Together these used 2.3 vCPU-hours and 4 s of an H100."]}}